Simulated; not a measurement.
{"formula": "Ba3Pd4Sn2", "space_group": "C2/m", "property": "orbital make-up of the electronic states", "method": {"name": "r²SCAN, with Löwdin's projections of the states", "program": "our DFT code", "known_error": "In our tests on 61 crystals, our DFT code and VASP agreed within 0.05 eV on a centre and 1 point on a share nine times in ten, but another choice of orbitals often changes a share by 10 to 60% of itself, and typically moves a centre by 0.1 eV, or by 0.3 for an early metal's d and 0.7 for a metal's p."}, "notes": ["Our DFT code projects the states on free atoms' orbitals, made orthogonal by Löwdin's method, and our own script averages over energy, so counts and shares are approximate.", "A shell's centre is the mean energy of the middle 80% of its filled states, over all its element's atoms, and its marks are the means around their 10% and 90% points. Its count includes its share of the bonds, so a formally empty shell has one too.", "Energies are from the Fermi level, and states are counted down to −12 eV, or −17 for Ba 5p, Sn 5s and Sn 5p. A shell may have gaps between its marks, so its centre is a mean and needn't be a level. Weight in a distant band can pull a mark far out, and the centre too.", "Densities of states are of both spins, and are converged to about 5%, except beside narrow peaks and in dips. Those at the Fermi level are averaged over about 0.1 eV, so beside a steep edge they take in its tail.", "The rest of the states lies in shells that aren't named, such as most elements' outer s, or in no orbital, as between the atoms. Most metals' empty p shells aren't projected on, so their neighbours' counts and shares take in part of that weight.", "The empty d shell of Ba is projected on for the shares, and not for the counts.", "The d shell of Ba is wide enough to take in part of the neighbours' states, so its weight at the Fermi level can be too high.", "These states are calculated without spin–orbit coupling, which would split Ba 5p and Sn 5p."], "structure": {"cell": {"a": 11.664, "b": 4.693, "c": 9.156, "beta": 101.25}, "sites": [["Ba", "2a", 0, 0, 0], ["Ba", "4i", 0.3751, 0, 0.6139], ["Pd", "4i", 0.0856, 0, 0.6408], ["Pd", "4i", 0.2594, 0, 0.9141], ["Sn", "4i", 0.321, 0, 0.2145]], "relaxed_in": "r²SCAN", "starting_structure": "a calculated one from the Alexandria database"}, "values": {"filled_shells": {"Ba 5p": {"electrons_per_atom": 6.0, "centre_eV": -13.89, "lower_mark_eV": -14.2, "upper_mark_eV": -13.5}, "Pd 4d": {"electrons_per_atom": 9.5, "centre_eV": -2.77, "lower_mark_eV": -4.0, "upper_mark_eV": -1.7}, "Sn 5s": {"electrons_per_atom": 1.6, "centre_eV": -7.41, "lower_mark_eV": -8.3, "upper_mark_eV": -2.3}, "Sn 5p": {"electrons_per_atom": 3.3, "centre_eV": -2.32, "lower_mark_eV": -4.5, "upper_mark_eV": -0.3}}, "states_at_the_fermi_level_per_eV_per_atom": 0.62, "mean_states_per_eV_per_atom_in_ranges_from_the_fermi_level": {"−1.5 to 0 eV": 0.53, "−0.3 to 0 eV": 0.63, "0 to 0.3 eV": 0.56, "0 to 1.5 eV": 0.53}, "shares_at_the_fermi_level_percent": {"Sn 5p": 37, "Ba 5d": 27, "Pd 4d": 23, "Sn 5s": 2, "the rest": 12}, "states_at_the_fermi_level_per_eV_per_atom_of_its_element": {"Ba 5d": 0.5, "Pd 4d": 0.32, "Sn 5s": 0.043, "Sn 5p": 1.02}}, "ground_state": {"method": "r²SCAN", "program": "our DFT code", "energy_above_hull_meV_per_atom": 46, "magnetic_order": "none"}, "notes_on_the_results": {"notes": ["Within 1.5 eV of the Fermi level the density of states, per eV and atom and averaged over about 0.1 eV, is highest (0.81) at +1.10 eV. Within 1.5 eV of the Fermi level it is lowest (0.37) at +0.50 eV."]}, "run_times": {"this_property": ["Our DFT code, r²SCAN single point with density of states, 2 runs (9 atoms, 256 k-points, 1,800-point k-mesh for the density of states): 53 to 55 s each on 16 vCPUs (AMD EPYC).", "Of these, the runs added for the analysis of the shells (methods run: r²SCAN) used 15 vCPU-minutes.", "Of these, the runs added for the analysis of the Fermi level (methods run: r²SCAN) used 14 vCPU-minutes.", "A calculation may also rest on runs that weren't added for it."]}}